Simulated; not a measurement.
{"property": "migration barrier of a dopant or an impurity", "host": "YOF", "host_structure": "rhombohedral", "guest": "Ni", "defect": "interstitial Ni", "charge": 0, "unpaired_electrons": 0, "choice_of_charge": "A rough first look in r²SCAN tried the charges +2, +1 and 0. This one was taken as the lowest of those over part of the gap. It needn't be the stable one at a given Fermi level.", "definition": "The highest point of the lowest path that was found on which the guest can travel without end in at least one direction, counted from the defect's lowest form (a form is a relaxed local minimum), at a fixed charge and spin. As for diffusion in equilibrium, the path needn't pass through that form, though a guest that starts there has to get out of it first. The guest may take a host atom's site while that atom stays beside it (within 3.3 Å for the lowest form, unless the path has a lower one, and about 4.7 Å on the way, or 0.3 Å more in the larger cell). It leaves out the energy to form the defect, and any trapping at others.", "method": "Plane-wave PAW DFT in our DFT code, on the host's r²SCAN lattice, with the supercell fixed and all atoms free. Forms were relaxed from many starts and joined by climbing-image elastic bands, in r²SCAN at 420 eV, in 96 sites with one mean-value k-point. The search then went on from its low forms and hops in 288 sites with the Γ point. In all it took 128 relaxations and 104 bands in r²SCAN. r²SCAN's barrier is from single points on the deciding structures, at 520 eV with one mean-value k-point. HSE06's adds to each of those the change from r²SCAN to HSE06 in the 96-site cell, where both relaxed the forms and the bands. HSE06 had no search of its own. The barrier has no spin polarisation. Single points at 420 eV, with the searches' k-points, then tested the lowest form and the highest saddle against r²SCAN's triplet and, if that lay under 2.5 eV above, against a start with opposite spins. Warnings about magnetism can come from those. There is no zero-point, thermal, spin–orbit or added dispersion term.", "known_errors": "Against measured barriers of interstitials, r²SCAN missed 13 in covalent semiconductors, mostly silicon, by 0.11 eV on average (at worst 0.75 too low); 5 of H, Li and He in TiO₂, SnO₂ and In₂O₃ by 0.42 eV on average (at worst 1.15 too low); and 10 loosely measured ones, most in nitrides, by 0.43 eV on average (at worst 1.15 too low). HSE06 did about as well. None was of a halogen or in HfO₂, ZrO₂ or Al₂O₃, and a measured barrier can include trapping or be along a harder direction. The search can miss a lower form or path. A second one, with other random starts and twice the effort, moved 3 of 97 barriers by over 0.1 eV. VASP, on the same structures, came within 0.02 eV of 18 r²SCAN barriers of closed-shell defects in hosts with a gap, on average, and 0.11 at worst.", "migration_barrier_eV": {"r2SCAN": 0.79, "HSE06": 0.82}, "r2SCAN_barrier_is_for_travel": "within the (0 0 1) plane", "directions": {"about": "These are r²SCAN's as relaxed, and those by extent count from form A. Directions and planes are in the conventional cell, and stand for their equivalents, which together may span more dimensions than one path does. All but the lowest had a lighter search, and so are upper bounds.", "r2SCAN_barriers_by_extent_of_travel_eV": {"within the (0 0 1) plane": 0.79, "in all three dimensions": 1.32}}, "path": {"about": "Structures and energies here are r²SCAN's as relaxed, before the final single points, and energies count from form A. A letter stands for all of a form's copies by symmetry, and a hop may be taken either way. Up to five of the lowest forms are listed, with those on the path. Other atoms than those named may lie well off their sites.", "forms": {"A": {"r2SCAN_energy_eV": 0.0, "is": "Ni between the sites. Nearest to the guest are 2 O at 1.97 Å."}, "B": {"r2SCAN_energy_eV": 0.28, "is": "Ni between the sites. Nearest to the guest are 3 O at 2.05 to 2.14 Å, 1 Y at 2.41 Å and 1 F at 2.56 Å."}, "C": {"r2SCAN_energy_eV": 0.3, "is": "Ni between the sites. Nearest to the guest are 3 O at 2.12 to 2.13 Å, 1 F at 2.24 Å, 3 Y at 2.54 to 2.55 Å and 3 O at 2.63 to 2.64 Å."}, "D": {"r2SCAN_energy_eV": 0.64, "is": "Ni between the sites. Nearest to the guest are 2 O at 1.80 Å."}}, "hops": [{"hop": 1, "between": ["D", "B"], "largest_moves": "Ni by 2.0 Å", "r2SCAN_energies_along_it_eV": [0.64, 0.68, 0.79, 0.44, 0.29, 0.28], "is_the_highest": true}], "a_sequence_of_hops_that_repeats": [1, 1], "at_the_highest_saddle": "Nearest to the guest are 2 O at 1.88 to 1.90 Å and 1 Y at 2.34 Å.", "r2SCAN_top_of_the_lowest_path_found_that_passes_through_A_as_relaxed_eV": 1.32}, "r2SCAN_as_relaxed_by_sites_in_the_supercell_eV": {"96": 0.86, "288": 0.79, "96, for the larger cell's form and saddle": 0.86}, "structures": {"about": "The cells are the host's r²SCAN ones. The atoms are those within 4.5 Å of the guest, in Å from it, as r²SCAN relaxed them. The saddle needn't lie beside the lowest form.", "space_group": "R-3m (166)", "conventional_cell_ang": [[3.796, 0.0, 0.0], [-1.898, 3.288, 0.0], [0.0, 0.0, 18.905]], "supercell_ang": [[15.185, 0.0, 0.0], [7.593, 13.151, 0.0], [0.0, 0.0, 18.905]], "lowest_form": ["Ni 0.00 0.00 0.00", "O 0.00 0.00 1.97", "O 0.00 0.00 -1.97", "F 2.07 -1.20 0.68", "F 0.00 2.40 0.68", "F 2.07 1.20 -0.69", "F -2.08 -1.20 0.68", "F 0.00 -2.40 -0.69", "F -2.08 1.20 -0.69", "Y 1.96 1.13 1.69", "Y 1.96 -1.13 -1.69", "Y 0.00 2.27 -1.69", "Y -1.97 1.13 1.69", "Y 0.00 -2.27 1.69", "Y -1.97 -1.13 -1.69", "O 1.92 3.31 2.30", "O 3.82 0.01 2.30", "O 1.90 -3.32 2.30", "O -1.92 3.31 2.30", "O 3.82 -0.01 -2.31", "O 1.90 3.31 -2.31", "O -3.83 0.01 2.30", "O -1.91 -3.32 2.30", "O -1.91 3.31 -2.31", "O 1.92 -3.31 -2.31", "O -3.83 -0.01 -2.31", "O -1.92 -3.31 -2.31"], "highest_saddle": ["Ni 0.00 0.00 0.00", "O 0.49 -1.24 -1.33", "O -1.44 -0.13 1.23", "Y 0.48 -1.42 1.80", "Y -1.60 -0.20 -1.75", "O 2.28 -0.28 0.86", "O -1.52 1.94 -0.86", "Y 2.40 -0.20 -1.49", "F 0.56 0.91 2.64", "F 0.38 1.04 -2.63", "Y -1.49 2.04 1.47", "O 2.34 1.98 -0.87", "O 0.42 3.09 0.87", "Y 2.30 1.95 1.41", "Y 0.41 3.05 -1.40", "O 0.46 -3.42 0.85", "O -3.33 -1.24 -0.84", "Y 0.45 -3.45 -1.45", "F -1.56 -2.42 -2.55", "F -1.45 -2.47 2.57", "Y -3.35 -1.26 1.45", "F 0.44 -1.30 4.02", "F -1.48 -0.19 -3.98", "F 2.38 -2.43 2.57", "F 2.45 -2.45 -2.53", "F -3.43 0.93 -2.55", "F -3.45 0.96 2.52"]}, "warnings_in_any_run_including_those_set_aside": {"cutoff_below_recommended": "The cutoff of 420 eV is below the recommended 500 eV.", "neb_electronic_states": "The barrier may be based on energies from two different electronic states.", "neb_end_point": "The last end point is at least 0.028 eV higher than another geometry on the same side of the energy maximum, so the barrier from this end point is underestimated.", "lost_moment": "An atom or the cell lost its initial magnetic moment."}, "run_times": ["a first look at one charge, with several r²SCAN relaxations side by side, in our DFT code (97 atoms): 280 s on 16 vCPUs (AMD EPYC).", "a stretch of the search, which is many r²SCAN relaxations and elastic bands, in our DFT code, 4 runs (97 to 289 atoms): 2,753 to 6,611 s each on 16 vCPUs (AMD EPYC).", "r²SCAN single point, in our DFT code, 2 runs (97 atoms): 23 to 28 s each on 16 vCPUs (AMD EPYC).", "r²SCAN single point, at the higher cutoff and on the finer mesh, in our DFT code, 2 runs (289 atoms): 123 to 141 s each on 16 vCPUs (AMD EPYC).", "relaxations in r²SCAN and then in HSE06, in our DFT code (97 atoms): 112 s on 16 vCPUs (AMD EPYC).", "elastic bands in r²SCAN and then in HSE06, with their ends' relaxations, in our DFT code (97 atoms): 686 s on 16 vCPUs (AMD EPYC).", "HSE06 single point, in our DFT code (97 atoms): 82 s on 16 vCPUs (AMD EPYC).", "r²SCAN single points that test a closed shell against spin-polarised states, in our DFT code (289 atoms): 518 s on 16 vCPUs (AMD EPYC).", "r²SCAN and HSE06 single points that test a closed shell against spin-polarised states, in our DFT code, 2 runs (97 atoms): 493 to 523 s each on 16 vCPUs (AMD EPYC)."]}